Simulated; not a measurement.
{"formula": "ZnCrF5", "space_group": "C2/c", "property": "effective masses", "method": {"name": "r²SCAN+U without spin–orbit coupling or phonons, as the bare bands' conductivity masses, averaged over each edge's carriers at 300 K", "program": "The DFT code and BoltzTraP2 26.3.1"}, "notes": ["A carrier's mass is the harmonic mean over directions.", "The distance to the next band is the least at one k-point, among the states within 0.1 eV of the edge.", "A density-of-states mass is that of one band with both spins which would hold as many carriers.", "The moments are held in their order, which a real crystal may have lost at 300 K. Another order, even of nearly the same energy, can halve or double a heavy mass.", "These masses can depend strongly on the U, and with the same U two codes differed by a quarter in one of our tests. Real carriers in such a crystal may hop as small polarons, which are left out.", "Coordinates of k are in the reciprocal axes of the conventional cell.", "The remaining notes are on the crystal's structure and ground state.", "In our tests on five chlorides and bromides, the gap in r²SCAN with a U was up to 1.5 eV too narrow. We have tested no fluoride, whose gap may be several eV too narrow.", "r²SCAN+U can choose the wrong magnetic order, or give one to a crystal that really has none."], "caution": "Some of these results are doubtful; see the notes after them.", "values": {"electron_mass_mₑ": 1.9, "electron_masses_by_direction_mₑ": {"along c": 0.75, "normal to the bc plane": 4.5, "along b": 15}, "electron_density_of_states_mass_mₑ": 1.7, "effective_density_of_conduction_states_at_300_K_per_cm3": 5.8e+19, "conduction_bottom_at": "zone-boundary point k = (1, 0, 0)", "distance_to_the_next_conduction_band_of_its_spin_eV": 0.42, "distance_to_the_conduction_bottom_of_the_other_spin_eV": 1.22, "hole_mass_mₑ": 9.8, "hole_masses_by_direction_mₑ": {"at 3° from c": 6.5, "at 3° from the normal to the bc plane": 11, "along b": 16}, "hole_density_of_states_mass_mₑ": 6.2, "effective_density_of_valence_states_at_300_K_per_cm3": 3.8e+20, "valence_top_at": "zone-boundary point k = (1, 0, 0)", "distance_to_the_next_valence_band_of_its_spin_eV": 0.02, "distance_to_the_valence_top_of_the_other_spin_eV": 1.5}, "structure": {"cell": {"a": 8.346, "b": 6.166, "c": 7.328, "beta": 115.73}, "sites": [["Zn", "4e", 0, 0.4771, 0.25], ["Cr", "4a", 0, 0, 0], ["F", "4e", 0, 0.0996, 0.25], ["F", "8f", 0.0303, 0.3, 0.9646], ["F", "8f", 0.2477, 0.052, 0.6367]], "relaxed_in": "r²SCAN+U (U = 1 eV on Cr)", "starting_structure": "a calculated one from the Materials Project"}, "ground_state": {"method": "r²SCAN+U", "program": "dft", "energy_above_hull_meV_per_atom": 48, "magnetic_order": "ferromagnetic", "kind_of_order_is_decided_in_this_method": false}, "notes_on_the_results": {"notes": ["The remaining notes are on the crystal's structure and ground state.", "The magnetic order is undecided, since the lowest states are too close to rank with confidence.", "The gap depends on the order: in r²SCAN+U and on the same k-points, another state, with opposed spins and no net moment, has a gap that is 0.50 eV wider."], "on_the_method": {"known_error": "We have no test on magnets or on bands as narrow as its holes', whose masses depend strongly on the functional and the U, and whose real carriers often hop as small polarons."}}, "run_times": {"this_property": ["r²SCAN+U single point with band energies, 5 runs (14 atoms, 245 k-points, spin-polarised): from 20 s (bands at 93 k-points) to 26 s (bands at 320 k-points) on 16 vCPUs (AMD EPYC), summing to 1.9 min.", "BoltzTraP2, band interpolation and Boltzmann transport (14 atoms, 7 bands, 608 irreducible k-points): 7 s on 4 vCPUs (AMD EPYC).", "Together these used 30 vCPU-minutes."]}}